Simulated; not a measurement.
{"formula": "ScNiPdAu", "space_group": "I-4m2", "property": "relaxed structure and formation energy", "method": {"name": "r²SCAN", "program": "our DFT code", "known_error": "On alloys and other crystals with few anions or none in our tests, it missed measured formation enthalpies by 0.05 eV per atom and volumes by 1.5% on average. Its competing phases and elements may have used any of our builds. Put on one zero, their energies agreed within 0.13 meV per atom in nine of ten, but about one magnetic run in fifty ended in another state."}, "notes": ["A learned potential took the relaxation's first steps, and DFT finished it. No distortion of lower symmetry was looked for, except any that an order of spins or orbitals brings, so the crystal may be unstable against one.", "The values with spin–orbit coupling rest on a further run, with no atom moved. All the others leave it out. In our tests on six compounds, our DFT code and VASP differed by 0.01 eV per atom on average in the coupling's effect on the formation energy.", "The hull is built from a list of measured and predicted phases of these elements, in the same method. Most of those were relaxed by a learned potential and then loosely by DFT, which in a few left the potential's cell as it was.", "In our tests the cohesive energies of 22 transition metals missed by 0.4 eV per atom on average, and a compound carries its elements' errors in proportion.", "The states at the Fermi level are averaged over about 0.1 eV.", "Our list of phases has no other structure of this formula, so none was compared."], "structure": {"cell": {"a": 4.008, "c": 7.672}, "sites": [["Sc", "2a", 0, 0, 0], ["Ni", "2c", 0, 0.5, 0.25], ["Pd", "2d", 0, 0.5, 0.75], ["Au", "2b", 0, 0, 0.5]], "relaxed_in": "r²SCAN", "before_relaxation": {"source": "a calculated one from the Alexandria database", "space_group": "I-4m2", "cell": {"a": 4.047, "c": 7.77}, "sites": [["Sc", "2a", 0, 0, 0], ["Ni", "2c", 0, 0.5, 0.25], ["Pd", "2d", 0, 0.5, 0.75], ["Au", "2b", 0, 0, 0.5]]}}, "values": {"formation_energy_eV_per_atom": -0.598, "energy_above_hull_meV_per_atom": 110, "cohesive_energy_eV_per_atom": 4.65, "band_gap_eV": 0.0, "states_at_fermi_level_per_eV_per_atom": 0.37, "unenhanced_sommerfeld_coefficient_mJ_per_K2_per_mol_of_atoms": 0.87, "density_g_per_cm3": 10.97, "volume_Å3_per_atom": 15.4, "magnetic_order": "none", "formation_energy_with_spin_orbit_eV_per_atom": -0.61, "band_gap_with_spin_orbit_eV": 0.0, "states_at_fermi_level_with_spin_orbit_per_eV_per_atom": 0.37, "dimensions_of_bonding": 3, "is_polar": false, "nearest_neighbours_Å": {"Ni–Au": 2.77, "Sc–Ni": 2.77, "Sc–Pd": 2.77}, "neighbours": {"Sc": "4 Ni at 2.77 Å, 4 Pd at 2.77 Å and 4 Au at 2.83 Å [cuboctahedron]", "Ni": "4 Sc at 2.77 Å, 4 Au at 2.77 Å and 4 Pd at 2.83 Å [cuboctahedron]", "Pd": "4 Sc at 2.77 Å, 4 Au at 2.77 Å and 4 Ni at 2.83 Å [cuboctahedron]", "Au": "4 Ni at 2.77 Å, 4 Pd at 2.77 Å and 4 Sc at 2.83 Å [cuboctahedron]"}, "lowest_mixture_of_other_formulas": [{"formula": "Sc2Pd5Au", "space_group": "Pbam", "share_of_atoms": 0.4, "formation_energy_eV_per_atom": -0.895, "structure_is_from": "OQMD"}, {"formula": "ScAu2", "space_group": "I4/mmm", "share_of_atoms": 0.225, "formation_energy_eV_per_atom": -0.874, "structure_is_from": "the Materials Project"}, {"formula": "ScNi4Au", "space_group": "F-43m", "share_of_atoms": 0.225, "formation_energy_eV_per_atom": -0.376, "structure_is_from": "the Materials Project"}, {"formula": "Sc3Ni8Au", "space_group": "R3m", "share_of_atoms": 0.15, "formation_energy_eV_per_atom": -0.458, "structure_is_from": "OQMD"}], "energy_above_that_mixture_meV_per_atom": 110}, "notes_on_the_results": {"notes": ["The formation energy is relative to hcp Sc (ferromagnetic in r²SCAN, unlike the real metal; the moments lower that metal by about 40 meV per Sc atom), ferromagnetic fcc Ni, fcc Pd (ferromagnetic in r²SCAN, unlike the real metal; the moments lower that metal by about 10 meV per Pd atom) and fcc Au.", "No lower state came from starting with parallel or opposed spins."]}, "run_times": {"relaxation_and_ground_state": ["The learned potential PET-OMat, first guess at the structure, which DFT may not use (4 atoms): 9 s on 4 vCPUs (AMD EPYC).", "Our DFT code, r²SCAN single point, 8 runs: from 7 s (4 atoms, 600 k-points, light settings) to 53 s (8 atoms, 300 k-points, spin-polarised, light settings) on 4 vCPUs (Intel Xeon), summing to 3.1 min.", "Our DFT code, r²SCAN relaxation (4 atoms, 600 k-points, 5 steps): 14 s on 4 vCPUs (Intel Xeon).", "Our DFT code, r²SCAN relaxation (4 atoms, 3,456 k-points, 6 steps): 25 s on 16 vCPUs (Intel Xeon).", "Our DFT code, r²SCAN single point with band energies (4 atoms, 800 k-points, bands at 301 k-points): 32 s on 4 vCPUs (Intel Xeon).", "Our DFT code, r²SCAN single point with density of states (4 atoms, 14×14×14 k-mesh): 41 s on 4 vCPUs (Intel Xeon).", "Our DFT code, r²SCAN+SOC single point with density of states (4 atoms, 14×14×14 k-mesh): 43 s on 16 vCPUs (Intel Xeon).", "Together these used 37 vCPU-minutes."]}}